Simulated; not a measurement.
{"formula": "CaSn3Br8", "space_group": "R-3m", "property": "Bader charges", "method": {"name": "r²SCAN+rVV10, with Bader's analysis of the density", "program": "our DFT code", "known_error": "In our tests on over 100 crystals, our DFT code's and VASP's mean charges of an element differed by 0.01 e in the median, and by about 0.3 e at most, in perchlorates, where our DFT code's match a calculation with all the electrons."}, "notes": ["Sites are numbered by element in the order of the structure's list, and are given only where an element's atoms differ by 0.05 e or more.", "A Bader charge is not an oxidation state: in a salt it's usually smaller, and in an alloy it also counts how the atoms share the space.", "Our own script averages the atoms' charges, and gives any maximum of the density on a bond between two like atoms of a non-metal or metalloid to those atoms.", "The values leave out spin–orbit coupling.", "The remaining notes are on the crystal's structure and ground state.", "The gap of a halide in r²SCAN+rVV10 is typically 25 to 35% too narrow, by our tests."], "values": {"mean_charges_e": {"Ca": 1.56, "Sn": 1.19, "Br": -0.64}, "charges_of_unlike_sites_e": {"Br1": -0.59, "Br2": -0.66}, "mean_basin_volumes_Å3": {"Ca": 13.8, "Sn": 23.6, "Br": 39.1}}, "structure": {"cell": {"a": 8.625, "c": 18.731}, "sites": [["Ca", "3a", 0, 0, 0], ["Sn", "9e", 0.5, 0, 0], ["Br", "6c", 0, 0, 0.2451], ["Br", "18h", 0.1619, 0.8381, 0.0855]], "relaxed_in": "r²SCAN+rVV10", "starting_structure": "a calculated one from the Alexandria database"}, "ground_state": {"method": "r²SCAN+rVV10", "program": "our DFT code", "energy_above_hull_meV_per_atom": 36, "magnetic_order": "none"}, "run_times": {"this_property": ["Our DFT code, r²SCAN+rVV10 single point with Bader charges (12 atoms, 98 k-points): 42 s on 4 vCPUs (Intel Xeon)."]}}